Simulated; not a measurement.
{"formula": "YMoN3", "space_group": "Pmc2_1", "property": "lattice thermal conductivity", "of": {"temperature_K": 600}, "method": {"name": "the phonons' Boltzmann equation with three-phonon, four-phonon and isotope scattering, and wave-like tunnelling between branches, on forces from r²SCAN", "program": "The DFT code, phono3py 4.13 and FourPhonon 1.3, with our own scripts for the force constants", "known_error": "In our test of r²SCAN near 300 K on 7 crystals with such strongly damped phonons, it was typically a factor of 1.4 from the measured value, and mostly too low."}, "notes": ["The crystal is taken as perfectly ordered, and any mixing of its elements on one kind of site, as in a solid solution, would usually lower the conductivity, and greatly if their masses differ widely.", "The conductivity is a mean over directions, for the perfect lattice as it is at 0 K, whether or not that survives to this temperature.", "The force constants were fitted to the forces in 142 randomly displaced supercells, with Born charges found by perturbation theory with r²SCAN.", "The strongest bonds set the cubic forces' share, which says little of a loosely held atom.", "The carriers' medians are weighted by the heat that each mode carries, and that of the free path needn't be the product of the other two. These medians follow whichever modes still carry the heat, so more scattering can raise them.", "Branches are counted from the lowest at each wavevector.", "The phonons' mesh has 819 wavevectors, and a listed mode's share of the heat is that of all its equivalent wavevectors together. The modes nearest Γ also stand for the longer waves that the mesh misses, so their shares, and those of the lowest frequencies, depend on the mesh.", "Tunnelling between branches is in the conductivity, and is left out of the shares of the heat and of the medians.", "Wavevectors q are in the reciprocal axes of the conventional cell.", "The remaining notes are on the crystal's structure and ground state.", "The gap in r²SCAN is typically 20 to 30% too narrow, by our tests."], "caution": "Some of these results are doubtful; see the notes after them.", "structure": {"cell": {"a": 3.534, "b": 5.966, "c": 6.175}, "sites": [["Y", "2a", 0, 0.1539, 0], ["Mo", "2b", 0.5, 0.3072, 0.4731], ["N", "2a", 0, 0.2268, 0.3678], ["N", "2b", 0.5, 0.1079, 0.7008], ["N", "2b", 0.5, 0.4169, 0.0822]], "relaxed_in": "r²SCAN", "starting_structure": "a calculated one from the Alexandria database"}, "values": {"conductivity_W_per_m_K": 3.4, "conductivity_by_axis_W_per_m_K": {"a": 4.0, "b": 3.4, "c": 2.8}, "isotopically_pure_conductivity_W_per_m_K": 3.4, "conductivity_in_100_nm_grains_W_per_m_K": 2.8, "conductivity_by_axis_within_one_100_nm_grain_W_per_m_K": {"a": 3.4, "b": 2.7, "c": 2.5}, "frequency_below_which_heat_is_carried_in_100_nm_grains_cm-1": {"50%": 94, "90%": 433}, "percent_of_heat_by_the_lowest_three_branches_in_100_nm_grains": 59, "lattice_thermal_diffusivity_mm2_per_s": 1.2, "isochoric_heat_capacity_MJ_per_m3_K": 2.9, "heat_carriers": {"median_free_path_nm": 10, "median_speed_km_per_s": 3.3, "median_lifetime_ps": 3.0, "percent_of_heat_capacity_that_carries_half_the_heat": 1.1}, "frequency_below_which_heat_is_carried_cm-1": {"50%": 81, "90%": 383}, "percent_of_heat_by_frequency_cm-1": {"0 to 100": 60, "100 to 200": 22, "200 to 300": 5, "300 to 400": 3, "400 to 500": 3, "500 to 600": 2, "600 to 700": 2, "over 700": 3}, "percent_of_heat_by_branch": {"1": 20, "2": 24, "3": 22, "4": 4, "5": 5, "6": 2, "7 to 30": 23}, "modes_that_carry_the_most_heat": [{"branch": 3, "at": "q = (1/13, 0, 0)", "equivalent_wavevectors": 2, "frequency_cm-1": 53, "speed_km_per_s": 7.0, "lifetime_ps": 13, "percent_of_heat": 3.2}, {"branch": 3, "at": "q = (0, 1/9, 0)", "equivalent_wavevectors": 2, "frequency_cm-1": 42, "speed_km_per_s": 6.7, "lifetime_ps": 18, "percent_of_heat": 3.1}, {"branch": 3, "at": "q = (1/13, 1/9, 1/7)", "equivalent_wavevectors": 8, "frequency_cm-1": 81, "speed_km_per_s": 6.4, "lifetime_ps": 4.5, "percent_of_heat": 2.8}, {"branch": 3, "at": "q = (1/13, 1/9, 0)", "equivalent_wavevectors": 4, "frequency_cm-1": 71, "speed_km_per_s": 7.1, "lifetime_ps": 6.0, "percent_of_heat": 2.5}, {"branch": 2, "at": "q = (0, 1/9, 0)", "equivalent_wavevectors": 2, "frequency_cm-1": 26, "speed_km_per_s": 4.1, "lifetime_ps": 36, "percent_of_heat": 2.5}, {"branch": 2, "at": "q = (1/13, 0, 0)", "equivalent_wavevectors": 2, "frequency_cm-1": 30, "speed_km_per_s": 4.1, "lifetime_ps": 24, "percent_of_heat": 2.1}, {"branch": 3, "at": "q = (1/13, 0, 1/7)", "equivalent_wavevectors": 4, "frequency_cm-1": 70, "speed_km_per_s": 6.5, "lifetime_ps": 5.3, "percent_of_heat": 1.9}, {"branch": 2, "at": "q = (1/13, 0, 1/7)", "equivalent_wavevectors": 4, "frequency_cm-1": 36, "speed_km_per_s": 3.8, "lifetime_ps": 13, "percent_of_heat": 1.6}], "heat_capacity_weighted_anharmonic_linewidth_percent_of_frequency": 4.3, "cubic_forces_at_classical_thermal_displacements_percent_of_harmonic": 18, "four_phonon_percent_of_heat_carrying_phonons_scattering": 13, "tunnelling_percent_of_conductivity": 14}, "ground_state": {"method": "r²SCAN", "program": "dft", "energy_above_hull_meV_per_atom": 34, "magnetic_order": "none"}, "notes_on_the_results": {"notes": ["The conductivity would be 14% higher without four-phonon scattering, and unchanged in the relaxation-time approximation.", "Our own correction for the longest sound waves, which phono3py's mesh samples poorly, gives 11% of the conductivity.", "The grains' walls are taken to scatter every phonon. The conductivity in grains includes 0.47 W/(m K) of tunnelling, which was calculated again with the walls' scattering added to the modes' widths. The values by axis within one grain include tunnelling.", "Tunnelling isn't calculated again for the mean values without four-phonon scattering and with one isotope of each element, but is held at 0.47 W/(m K).", "By the fitted force constants, the lowest optical mode at Γ is 100 cm⁻¹, moving the atoms mostly along b, with 57% of its kinetic energy on Y and 35% on Mo; and the lowest mode of the waves that double the cell, at q = (0, 0, 1/2), is 76 cm⁻¹, moving the atoms mostly along b, with 48% of its kinetic energy on Y, 40% on Mo and 12% on N. A mode can be low because its atoms are heavy, so these shares needn't show which atom is held most loosely.", "At 600 K its phonons are strongly damped. Heat then also shifts their frequencies, which is left out, and can change the value by a third or more.", "A separate calculation of its harmonic spectrum, by frozen waves, found no imaginary mode at its own wavevectors.", "The remaining notes are on the crystal's structure and ground state.", "The crystal lies 34 meV per atom above another structure of this formula, one from the Materials Project in space group C2/c."]}, "run_times": {"this_property": ["Drawing of randomly displaced supercells: 2 s on 4 vCPUs (AMD EPYC).", "r²SCAN single point, 80 runs: from 16 s (40 atoms, 2×2×2 k-mesh) to 27 s (40 atoms, 12 k-points) on 4 vCPUs (Intel Xeon), summing to 29 min.", "r²SCAN single point, 66 runs: from 6 s (50 atoms, 12 k-points) to 26 s (40 atoms, 18 k-points) on 16 vCPUs, summing to 16 min.", "r²SCAN DFPT permittivity and Born charges with their ground state (10 atoms, 128 k-points, further k-points of its own for the field's response): 16 s on 16 vCPUs (Intel Xeon).", "phono3py and FourPhonon, phonon Boltzmann transport with three-phonon scattering and randomly sampled four-phonon processes, after a fit of force constants to given forces (10 atoms, 819 three-phonon q-points): 2.8 min on 16 vCPUs (Intel Xeon).", "Together these used 7.0 vCPU-hours."]}}